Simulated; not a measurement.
{"formula": "Rb2PtClF3", "space_group": "Amm2", "property": "Bader charges", "method": {"name": "r²SCAN, with Bader's analysis of the density", "program": "our DFT code", "known_error": "In our tests on over 100 crystals, our DFT code's and VASP's mean charges of an element differed by 0.01 e in the median, and by about 0.3 e at most, in perchlorates, where our DFT code's match a calculation with all the electrons."}, "notes": ["A Bader charge is not an oxidation state: in a salt it's usually smaller, and in an alloy it also counts how the atoms share the space.", "Our own script averages the atoms' charges, and gives any maximum of the density on a bond between two like atoms of a non-metal or metalloid to those atoms.", "The values leave out spin–orbit coupling.", "The remaining notes are on the crystal's structure and ground state.", "In our tests on compounds of Rh, Ir, Pd, Pt or Au with oxygen or a halogen, the gap in r²SCAN was typically 30 to 50% narrower than HSE06's, which may itself be too wide.", "With spin–orbit coupling a gap in r²SCAN is usually too narrow, so it needn't be nearer the real one than the gap without."], "values": {"mean_charges_e": {"Rb": 0.9, "Pt": 0.88, "Cl": -0.54, "F": -0.71}, "mean_basin_volumes_Å3": {"Rb": 25.5, "Pt": 22.0, "Cl": 31.1, "F": 15.4}}, "structure": {"cell": {"a": 3.874, "b": 9.842, "c": 8.251}, "sites": [["Rb", "4d", 0, 0.2189, 0], ["Pt", "2b", 0.5, 0, 0.2726], ["Cl", "2b", 0.5, 0, 0.5483], ["F", "2b", 0.5, 0, 0.0279], ["F", "4e", 0.5, 0.2019, 0.2649]], "relaxed_in": "r²SCAN", "starting_structure": "a calculated one from the Open Quantum Materials Database"}, "ground_state": {"method": "r²SCAN", "program": "our DFT code", "energy_above_hull_meV_per_atom": 37, "magnetic_order": "none"}, "notes_on_the_results": {"notes": ["The basins leave out 4% of the cell, where the density is under 0.001 electrons per bohr³."]}, "run_times": {"this_property": ["Our DFT code, r²SCAN single point with Bader charges (7 atoms, 252 k-points): 22 s on 4 vCPUs (Intel Xeon)."]}}